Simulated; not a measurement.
{"formula": "Ti3MoAl", "space_group": "Cmcm", "property": "plasma frequency and Fermi velocity", "method": {"name": "r²SCAN", "program": "The DFT code and BoltzTraP2 26.3.1", "known_error": "In our tests on 28 metals, its plasma frequencies missed the measured ones by 13% in the median and were mostly too high, most of all in the magnets Fe and FeSn, at 1.7 and 2.6 times the measured."}, "notes": ["BoltzTraP2 interpolated the bands from 240 irreducible k-points. The sums over the Fermi surface are at 300 K, without spin–orbit coupling. The plasma frequency is Drude's, unscreened. All electrons are taken to have one mean free path λ, which isn't calculated. Correlations that make electrons heavier are left out."], "values": {"plasma_frequency_eV": 2.48, "rms_fermi_velocity_1e5_m_per_s": 1.91, "resistivity_times_mean_free_path_1e-16_ohm_m2": 17.2, "lowest_plasma_frequency_eV": 2.28, "highest_plasma_frequency_eV": 2.68, "resistivity_times_mean_free_path_along_best_axis_1e-16_ohm_m2": 15.5, "resistivity_times_mean_free_path_along_worst_axis_1e-16_ohm_m2": 19.7}, "structure": {"cell": {"a": 4.386, "b": 16.717, "c": 4.406}, "sites": [["Ti", "4c", 0, 0.0543, 0.25], ["Ti", "4c", 0, 0.2496, 0.25], ["Ti", "4c", 0, 0.4458, 0.25], ["Mo", "4c", 0, 0.6543, 0.25], ["Al", "4c", 0, 0.846, 0.25]], "relaxed_in": "r²SCAN", "starting_structure": "a calculated one from the Alexandria database"}, "ground_state": {"method": "r²SCAN", "program": "dft", "energy_above_hull_meV_per_atom": 24, "magnetic_order": "none"}, "notes_on_the_results": {"notes": ["The plasma frequency is 2.68 eV along a, 2.47 along c and 2.28 along b, with a root mean square of 2.48. On their own k-mesh, these sums have 1.05 states per eV and atom at the Fermi level.", "The resistivity times λ is 15.5 × 10⁻¹⁶ Ω m² along a, 16.9 along c and 19.7 along b, with a harmonic mean of 17.2."]}, "run_times": {"this_property": ["r²SCAN single point with band energies, 3 runs (10 atoms, 270 k-points): from 8 s (bands at 240 k-points) to 11 s (bands at 320 k-points) on 16 vCPUs (AMD EPYC), summing to 28 s.", "BoltzTraP2, band interpolation and Boltzmann transport, 2 runs (10 atoms, 8 bands): 3 s (112 irreducible k-points) and 4 s (240 irreducible k-points) on 4 vCPUs (AMD EPYC).", "Together these used 7.9 vCPU-minutes."]}}